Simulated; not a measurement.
{"formula": "K3Na(SO4)2", "space_group": "P-3m1", "property": "Bader charges", "method": {"name": "r²SCAN, with Bader's analysis of the density", "program": "our DFT code", "known_error": "In our tests on over 100 crystals, our DFT code's and VASP's mean charges of an element differed by 0.01 e in the median, and by about 0.3 e at most, in perchlorates, where our DFT code's match a calculation with all the electrons."}, "notes": ["A Bader charge is not an oxidation state: in a salt it's usually smaller, and in an alloy it also counts how the atoms share the space.", "Our own script averages the atoms' charges, and gives any maximum of the density on a bond between two like atoms of a non-metal or metalloid to those atoms.", "The remaining notes are on the crystal's structure and ground state.", "The gap in r²SCAN is typically 20 to 30% too narrow, by our tests."], "values": {"mean_charges_e": {"K": 0.88, "Na": 0.91, "S": 4.06, "O": -1.46}, "mean_basin_volumes_Å3": {"K": 18.6, "Na": 8.1, "S": 3.5, "O": 16.4}}, "structure": {"cell": {"a": 5.661, "c": 7.289}, "sites": [["K", "1a", 0, 0, 0], ["K", "2d", "1/3", "2/3", 0.3257], ["Na", "1b", 0, 0, 0.5], ["S", "2d", "1/3", "2/3", 0.7682], ["O", "2d", "1/3", "2/3", 0.9689], ["O", "6i", 0.191, 0.809, 0.6961]], "relaxed_in": "r²SCAN", "starting_structure": "a measured one from the Crystallography Open Database"}, "ground_state": {"method": "r²SCAN", "program": "our DFT code", "energy_above_hull_meV_per_atom": 0, "magnetic_order": "none"}, "run_times": {"this_property": ["Our DFT code, r²SCAN single point with Bader charges (14 atoms, 240 k-points): 13 s on 4 vCPUs (AMD EPYC)."]}}